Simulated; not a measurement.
{"formula": "Tl2CeP2S7", "space_group": "P2_1/c", "property": "a lanthanide's 4f levels, the gap with them, and whether a valence holds", "method": {"name": "r²SCAN+U on the 4f shell, starting from the crystal as relaxed in r²SCAN+rVV10", "program": "our DFT code", "settings": {"U": 5, "valence": 3}, "run_in": "r²SCAN+U, with Ce³⁺ and U = 5 eV", "in_general": "The crystal is recalculated, unmoved, with U on the 4f electrons, their spins usually parallel, without spin–orbit coupling or multiplets. Gaps are mostly too narrow: at U = 5 eV, EuO gets 0.3 eV in its measured cell, against 0.9 measured (Steeneken, arXiv:1203.6771), and less if relaxed without U. Trivalent ions' 4f levels lie too low against anions' states (empty ones by 1.5–2.5 eV in four oxides), widening Ce³⁺'s gaps. Our DFT code or VASP gives the states and their weights on the 4f shell, and our own scripts steer the shell to its valence and read the levels from those weights.", "caveats": ["This method tends to put a trivalent ion's 4f levels too low against an anion's states. At U = 5 eV, measured gaps put that error at 1.5 to 2.5 eV for the empty levels of four oxides. Filled levels seem at least as far off, and the error may be different beside other anions. The filled level here may really lie above the anion's states.", "The U of 5 eV was chosen here among published values, partly by the measured gaps of the lanthanides' sesquioxides, which may have included this crystal."]}, "notes": ["Which orbitals are filled was chosen by a search in PBEsol+U, which doesn't prove that no filling is lower."], "structure": {"cell": {"a": 9.219, "b": 6.714, "c": 20.46, "beta": 107.95}, "sites": [["Tl", "4e", 0.1782, 0.0152, 0.3145], ["Tl", "4e", 0.2465, 0.5153, 0.4907], ["Ce", "4e", 0.3373, 0.0277, 0.6514], ["P", "4e", 0.034, 0.0074, 0.453], ["P", "4e", 0.4312, 0.5121, 0.334], ["S", "4e", 0.0494, 0.2445, 0.6005], ["S", "4e", 0.0734, 0.7484, 0.0997], ["S", "4e", 0.2178, 0.0003, 0.7661], ["S", "4e", 0.2622, 0.0229, 0.4885], ["S", "4e", 0.4111, 0.0577, 0.2175], ["S", "4e", 0.4486, 0.7458, 0.3994], ["S", "4e", 0.4758, 0.2376, 0.8935]], "relaxed_in": "r²SCAN+rVV10", "starting_structure": "a measured one from the Crystallography Open Database"}, "values": {"band_gap_with_the_4f_electrons_by_r²SCAN+U_in_eV": 2.49, "position_of_the_highest_filled_4f_level_by_r²SCAN+U_in_eV": -2.1, "position_of_the_lowest_empty_4f_level_by_r²SCAN+U_in_eV": 3.8, "whether_the_4f_shell_keeps_its_valence_in_r²SCAN+U": true}, "notes_on_the_results": {"notes": ["4f levels: our DFT code calculated the crystal again in r²SCAN+U, with U − J = 5 eV on Ce's 4f electrons, which are in the valence, without spin–orbit coupling and without moving an atom. It started Ce as Ce³⁺, 4f¹, with all 4f spins parallel.", "The shell keeps that count. Its empty orbitals take 0.10 electrons more, by mixing with the neighbours' states.", "The highest filled 4f level is centred 2.1 eV below the top of the filled states that are less than half 4f, and the lowest empty one 3.8 eV above that top. This method tends to put a trivalent ion's 4f levels too low against an anion's states. At U = 5 eV, measured gaps put that error at 1.5 to 2.5 eV for the empty levels of four oxides. Filled levels seem at least as far off, and the error may be different beside other anions. The filled level here may really lie above the anion's states.", "Band gap with the 4f electrons: 2.49 eV, from states that are 1% 4f to states that are 2% 4f.", "The spin moment on Ce is 0.99 μB, and the net spin moment 1.00 μB per formula unit. By Hund's rules the free ion has an orbital moment too, which is left out here, and which opposes the spin, for J = 5/2 and gJ = 2.14 μB."]}, "run_times": {"this_calculation": ["Our DFT code, r²SCAN+U ground state and band edges, after a search of 4f occupations in PBEsol+U (48 atoms, 9 k-points, spin-polarised): 7.9 min on 32 vCPUs (AMD EPYC)."]}}